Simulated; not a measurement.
{"formula": "BaB4O6F2", "space_group": "Cc", "property": "band gap under pressure", "method": {"name": "r²SCAN, from cells of slightly less and more volume with the shape and atoms relaxed, at 0 K", "program": "dft", "known_error": "In our tests of r²SCAN on nine mostly stiff crystals without moments, the gap's dE/d ln V was on average 1.0 eV from the measured one and its dE/dP 7 meV per GPa, though a soft crystal's error per GPa can be many times that."}, "notes": ["The remaining notes are on the crystal's structure and ground state.", "The gap in r²SCAN is typically 20 to 30% too narrow, by our tests."], "caution": "Some of these results are doubtful; see the notes after them.", "values": {"gap_slope_with_pressure_meV_per_GPa": 23.6, "gap_slope_with_log_volume_eV": -0.59, "least_direct_gap_slope_with_log_volume_eV": -0.83, "hydrostatic_bulk_modulus_GPa": 24.8}, "structure": {"cell": {"a": 6.618, "b": 11.515, "c": 10.223, "beta": 98.55}, "sites": [["Ba", "4a", 0, 0.1942, 0], ["B", "4a", 0.0179, 0.4772, 0.5746], ["B", "4a", 0.0717, 0.265, 0.6437], ["B", "4a", 0.1705, 0.0656, 0.5904], ["B", "4a", 0.3251, 0.3953, 0.1388], ["O", "4a", -0.0206, -0.0259, 0.0989], ["O", "4a", 0.116, 0.3734, 0.5812], ["O", "4a", 0.1188, 0.4204, 0.0747], ["O", "4a", 0.2222, 0.179, 0.6064], ["O", "4a", 0.305, 0.0206, 0.0624], ["O", "4a", 0.3669, 0.2756, 0.1137], ["F", "4a", 0.1239, 0.2812, 0.7858], ["F", "4a", 0.3302, 0.4136, 0.2806]], "relaxed_in": "r²SCAN", "starting_structure": "a calculated one from the Open Quantum Materials Database"}, "ground_state": {"method": "r²SCAN", "program": "dft", "energy_above_hull_meV_per_atom": 27, "band_gap_eV": 5.89, "magnetic_order": "none"}, "notes_on_the_results": {"notes": ["With 2% less and more volume (steps of 0.02 in ln V), and the shape and atoms relaxed, the pressure changes by +0.41 and −0.58 GPa, which is a bulk modulus of 24.8 GPa. Each 1% of volume changes a by 0.10%, b by 0.06% and c by 0.67%, and the angles too.", "The r²SCAN gap changes by +9 meV when squeezed and by −15 meV when stretched, so dE/d ln V is −0.59 eV and dE/dP is 23.6 meV per GPa. The two sides differ, so that slope is rough.", "The least direct gap changes by +14 meV when squeezed and by −19 meV when stretched, so its dE/d ln V is −0.83 eV and its dE/dP is 33.4 meV per GPa.", "A slope of under 1 eV in the volume is within the method's error, so even its sign is unsure.", "The remaining notes are on the crystal's structure and ground state.", "The crystal's relaxation moved far from the starting structure.", "The crystal lies 27 meV per atom above another structure of this formula, one from OQMD in space group P2_1/c."]}, "run_times": {"this_property": ["r²SCAN relaxation in a fixed cell, 9 runs (26 atoms, 120 k-points): from 32 s (5 steps) to 57 s (6 steps) on 16 vCPUs (AMD EPYC), summing to 6.2 min.", "r²SCAN single point with band energies, 3 runs (26 atoms, 24 k-points, bands at 40 k-points): 15 to 17 s each on 16 vCPUs (AMD EPYC), summing to 47 s.", "Together these used 1.9 vCPU-hours."]}}